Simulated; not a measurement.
{"formula": "BaAl4Sb2O12", "space_group": "I4/m", "property": "Mössbauer parameters", "of": {"nucleus": "121Sb"}, "method": {"name": "r²SCAN", "program": "dft", "known_error": "In our tests its isomer shifts missed 16 measured ones by 0.5 mm/s on average, and its quadrupole couplings missed 83 measured ones of various elements, three of them Sb's, by 10% in the median."}, "notes": ["The parameters are for atoms at rest. Velocities are for the γ ray of 37.13 keV. The coupling is eQVzz, for the ground level's tabulated quadrupole moment Q of −543 mb (Stone, IAEA, INDC(NDS)-0833, 2021).", "The isomer shift is against InSb, from the density at the nucleus by a straight line that is fitted to the measured shifts of 16 sites. In our tests that line put InSb itself at +0.47 mm/s, and not at zero. How well it ranks similar crystals hasn't been tested.", "Spin–orbit coupling is left out, which can move the gradients at and beside Sb. In our tests it moved some heavy elements' by next to nothing, and Bi's in Bi₂Se₃ by over half.", "The remaining notes are on the crystal's structure and ground state.", "The gap in r²SCAN is typically 20 to 30% too narrow, by our tests."], "structure": {"cell": {"a": 9.88, "c": 8.784}, "sites": [["Ba", "4e", 0, 0, 0.2153], ["Al", "16i", 0.1499, 0.3341, 0.1654], ["Sb", "8h", 0.1628, 0.6495, 0], ["O", "8h", 0.1495, 0.1997, 0], ["O", "8h", 0.1582, 0.4525, 0], ["O", "16i", 0.0382, 0.6688, 0.1743], ["O", "16i", 0.1564, 0.2024, 0.3315]], "relaxed_in": "r²SCAN", "starting_structure": "a calculated one from the Materials Project"}, "values": {"sites": {"Sb": {"isomer_shift_mm_per_s": 8.24, "quadrupole_coupling_mm_per_s": -1.94, "Vzz_1e21_V_per_m2": 4.42, "asymmetry": 0.62, "Vzz_axis": "at right angles to c"}}}, "ground_state": {"method": "r²SCAN", "program": "dft", "energy_above_hull_meV_per_atom": 0, "magnetic_order": "none"}, "notes_on_the_results": {"notes": ["By Löwdin's projections, Sb's valence shell holds 0.95 s and 1.73 p electrons, of which the p orbital along the axis of Vzz holds 0.58 electrons, and the two across it 0.58 each on average. These counts move charge from anions to cations, so they compare only between sites with like neighbours, and to about 0.03 electron. In our tests an imbalance of under 0.2 electron followed the gradient poorly. In a few test crystals an s electron was worth about −19 mm/s of shift, and a p electron +1."]}, "run_times": {"this_property": ["r²SCAN single point with electric field gradients (38 atoms, 96 k-points): 9 s on 16 vCPUs (AMD EPYC).", "r²SCAN single point (38 atoms, 96 k-points): 15 s on 16 vCPUs (AMD EPYC).", "Together these used 6.4 vCPU-minutes."]}}